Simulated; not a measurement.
{"formula": "Ni2MnTe3", "space_group": "P2_1/m", "property": "one free layer's structure and bands, and the energy to peel it off the crystal", "method": {"name": "r²SCAN+rVV10", "program": "our DFT code", "known_error": "Layers with moments or a Hubbard U are all but untested against measurement, and in our tests of r²SCAN+rVV10 on others its exfoliation energies lay within the wide scatter of measurements for three crystals and 35% under the one measurement for a fourth, and of gapless layers only graphene has been compared, whose work function it put 0.3 eV too low."}, "notes": ["The layer's values leave out spin–orbit coupling.", "The free layer keeps the order of spins that it has within the crystal, and no other was tried.", "r²SCAN can give a metal moments that the real one lacks, so the layer's may be false, and so may the bands that it has with them.", "The shortest contact between the crystal's layers is Te–Te.", "The layer was relaxed with about 14 Å of vacuum between its images, keeping its symmetry, and wasn't tested for distortions or unstable vibrations. Its cell is converged to about 0.3% by its stress, with any steps made between relaxations in fixed cells.", "The space group and the ground state are the bulk crystal's, as are the sizes of the errors in the later notes, though their warnings about the method hold for the layer too.", "The remaining notes are on the crystal's structure and ground state.", "r²SCAN+rVV10 can give a metal moments that are too large, or that the real one lacks, and can choose the wrong order."], "caution": "The crystal's structure or ground state is in some doubt; see the notes after the results.", "values": {"exfoliation_energy_meV_per_Å2": 26.0, "exfoliation_energy_meV_per_atom": 87, "layer_band_gap_eV": 0.0, "layer_states_at_fermi_level_per_eV_per_atom": 0.72, "layer_work_function_eV": 4.77, "layer_magnetic_order": "ferrimagnetic", "layer_net_moment_μB_per_formula_unit": 2.04, "layer_thickness_between_outermost_nuclei_Å": 3.63, "layer_strain_when_freed_percent": {"least": -0.9, "greatest": 0.0}, "layer_spacing_in_the_crystal_Å": 6.57, "shortest_contact_between_layers_Å": 3.78}, "structure": {"free_layer": {"layer_group_in_its_standard_setting": "p2_1/m11", "cell": {"a": 3.744, "b": 10.642, "gamma": 90.0}, "columns": ["element", "x", "y", "height_Å", "moment_within_its_sphere_μB"], "atoms": [["Ni", 0.75, 0.9596, -0.745, -0.51], ["Ni", 0.25, 0.4166, -0.011, -0.69], ["Ni", 0.75, 0.5834, 0.011, -0.69], ["Ni", 0.25, 0.0404, 0.745, -0.51], ["Mn", 0.75, 0.2034, -0.102, 3.77], ["Mn", 0.25, 0.7966, 0.102, 3.77], ["Te", 0.25, 0.0791, -1.814, -0.1], ["Te", 0.75, 0.7478, -1.814, -0.12], ["Te", 0.75, 0.4044, -1.694, -0.09], ["Te", 0.25, 0.5956, 1.694, -0.09], ["Te", 0.25, 0.2522, 1.814, -0.12], ["Te", 0.75, 0.9209, 1.814, -0.1]], "relaxed_in": "r²SCAN+rVV10"}, "bulk_crystal": {"cell": {"a": 7.312, "b": 3.778, "c": 9.917, "beta": 105.44}, "sites": [["Ni", "2e", 0.0424, 0.25, 0.4264], ["Ni", "2e", 0.5994, 0.25, 0.0917], ["Mn", "2e", 0.203, 0.25, 0.7026], ["Te", "2e", 0.5765, 0.25, 0.8357], ["Te", "2e", 0.7296, 0.25, 0.5002], ["Te", "2e", 0.9558, 0.25, 0.1647]], "relaxed_in": "r²SCAN+rVV10", "starting_structure": "a calculated one from the Open Quantum Materials Database"}}, "ground_state": {"method": "r²SCAN+rVV10", "program": "our DFT code", "energy_above_hull_meV_per_atom": 49, "magnetic_order": "ferrimagnetic", "kind_of_order_is_decided_in_this_method": false}, "repeats": [{"of": "the peeling of one layer", "report": ["VASP repeated the free layer in r²SCAN+rVV10, with its atoms where our DFT code left them, and our DFT code's figures are in brackets: it has no gap either, its highest filled level lies 4.78 eV below the vacuum's (4.77), its net moment is 10.2 μB per nm² (10.3) and the exfoliation energy is 25.3 meV/Å² (26.0)."]}], "notes_on_the_results": {"notes": ["The remaining notes are on the crystal's structure and ground state.", "The magnetic order is undecided, since the lowest states are too close to rank with confidence."]}, "run_times": {"this_property": ["Our DFT code, r²SCAN+rVV10 single point, 6 runs (12 atoms, 900 k-points, spin-polarised): 54 s to 4.2 min each on 16 vCPUs, summing to 13 min.", "Our DFT code, r²SCAN+rVV10 single point (12 atoms, 90 k-points, spin-polarised, cell with vacuum): 83 s on 4 vCPUs (Intel Xeon 6975P-C).", "Our DFT code, r²SCAN+rVV10 single point, 4 runs (12 atoms, 900 k-points, spin-polarised): 5 to 7 s each on one H100 GPU, summing to 24 s.", "Our DFT code, r²SCAN+rVV10 relaxation in a fixed cell (12 atoms, 90 k-points, spin-polarised, cell with vacuum, 6 steps): 5 s on one H100 GPU.", "Our DFT code, r²SCAN+rVV10 relaxation in a fixed cell, 3 runs (12 atoms, 90 k-points, spin-polarised, cell with vacuum): from 34 s (5 steps) to 65 s (4 steps) on 16 vCPUs, summing to 2.6 min.", "Our DFT code, r²SCAN+rVV10 single point (12 atoms, 90 k-points, spin-polarised, cell with vacuum): 24 s on 16 vCPUs (AMD EPYC).", "Our DFT code, r²SCAN+rVV10 single point with band energies (12 atoms, 90 k-points, bands at 118 k-points, spin-polarised, cell with vacuum): 71 s on 16 vCPUs (AMD EPYC).", "Together these used 4.8 vCPU-hours and 30 s of an H100."]}}